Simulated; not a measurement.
{"material": "amorphous SiO₂/largely crystalline HfO₂ with an oxide layer of 50% Al and 50% Po", "family": "dipole layers between amorphous silica and largely crystalline hafnia", "design": {"dopant": "Al", "codopant": "Po", "share": 50}, "added_cations_1e14_per_cm2": {"Al": 3.63, "Po": 3.63}, "method": "Learned potentials made this structure. NEP89 quenched the two films, and PET-MAD relaxed them, and then, with every mass set to 25 u, melted the middle of the stack at 5000 K, held it at 3200 K for 4.5 ps, cooled it to 1400 K in 9 ps and then to 100 K, and relaxed it. r²SCAN at 500 eV (PAW, Γ point, dipole correction) then relaxed it for up to 12 steps, towards 0.12 eV/Å. Atoms tagged 0 stayed where the potentials put them, and those tagged 2 moved as one body. The undoped stacks' and crystalline oxides' values were calculated beforehand in the DFT code, with the same PAW files. A threshold shift is the vacuum step of a blank, which is the same stack with a layer of HfO₂, less this stack's.", "check_against_measurements": "This method missed its check: for six elements, differences between mean shifts were 0.32 V off, where 0.25 was allowed and predicting no change gives 0.44. That supports a large change's direction, and not its size. The other quantities are unchecked. Measured with Al alone, in other stacks: +40 mV for each 10¹⁴/cm² (Suarez-Segovia et al., IEEE Electron Device Letters), and +0.12 V for 0.56 nm of its oxide (Zheng et al., IEEE Transactions on Electron Devices, 2022). No measured shift was compared for Po.", "limits": "There is no silicon channel, gate metal or fixed charge, and the layer was put at the interface by hand. The potentials have no explicit long-range electrostatics. PET-MAD's energies favour large dipoles more than r²SCAN's do, so it probably exaggerates differences between layers. The slab's free faces can set its gap. The melt's height is fixed by an assumed volume for each oxide, which the added thickness mostly repeats.", "note": "This is one small glass. Its step scatters from glass to glass by 0.6 to 1.2 V, depending on the layer, so only the mean of many is a prediction. A state's shares are as the DFT code divides it among the atoms, and another division would give other shares.", "zero_of_the_shifts": "The blank only adds HfO₂ to HfO₂, which should shift nothing, yet its vacuum step lies 0.26 ± 0.05 V from that of the stack with no layer, for an unknown cause. So the zero of these shifts is unsure by about that much, and those from the blank were mostly more negative than the measured ones.", "threshold_shift_of_all_cells_V": {"mean": -0.625, "standard_error": 0.078, "cells": 123, "mean_from_the_stack_with_no_layer": -0.358}, "r2SCAN": {"vacuum_step_hafnia_less_silica_eV": -1.08, "slab_gap_eV": 2.551, "highest_filled_state_shares": {"Si": 0.0, "O": 0.96, "Hf": 0.04, "Po": 0.0, "Al": 0.0}, "lowest_empty_state_shares": {"Si": 0.02, "O": 0.47, "Hf": 0.03, "Po": 0.48, "Al": 0.01}, "threshold_shift_V": -0.704, "largest_force_left_eV_per_angstrom": 0.435, "dopants": {"Al": {"effective_coordination_number": 4.33, "oxygen_bond_angstrom": 1.808, "share_of_its_oxygens_on_Si": 0.31, "share_of_its_oxygens_on_Hf": 0.69}, "Po": {"effective_coordination_number": 3.89, "oxygen_bond_angstrom": 2.1, "share_of_its_oxygens_on_Si": 0.67, "share_of_its_oxygens_on_Hf": 0.27}}, "Si_O_Si_bridges": 40, "oxygens_on_one_Si": 16, "O_O_bonds": 0}, "structure_from_the_learned_potentials": {"cell_angstrom": [10.5, 10.5, 29.0], "elements": "Si Si Si O O Si O Si O O O O O Si O Si O Si O O O Si O O Si O O O O O Si Si Si O Si Si O Si O O O O Si O Si O O O O O Si Si O O O Si Si O O O Si O O Si O O O O O O O O O O Hf O Hf Hf Hf O O Hf O O O O O O Hf Hf O Hf Hf O O Hf Hf O O Hf Hf Hf O O O Hf O Hf O Hf Hf O O O O O Hf O O Hf O O O O O O O O O O Hf O O O O O Hf O O Hf O O O Hf Po O O O O O O O O O Al Po Al O Po Al Al O O Po O O", "tags": "0111111110000101010111011111001000110011111001111100000000010000100101112111222211211221122121221212212121112212111211221111212112112221212222211111111111111111111111", "positions_angstrom": [[6.223, 4.49, 6.547], [5.419, 4.436, 9.353], [8.896, 2.307, 10.724], [4.059, 4.528, 13.261], [8.87, 8.675, 11.829], [2.543, 5.469, 9.668], [1.15, 4.93, 9.063], [9.451, 7.259, 11.269], [9.423, 6.09, 12.361], [4.187, 0.811, 5.896], [7.568, 8.087, 5.998], [6.368, 3.982, 8.075], [7.666, 4.291, 5.799], [6.118, 5.734, 16.599], [9.73, 7.758, 7.479], [0.78, 3.568, 14.718], [4.166, 2.169, 8.09], [1.762, 0.845, 13.975], [9.373, 4.705, 7.733], [2.673, 0.048, 15.074], [4.432, 10.027, 12.779], [3.412, 0.002, 11.642], [4.89, 8.663, 6.351], [2.521, 9.285, 11.029], [7.309, 9.125, 11.815], [6.11, 5.754, 9.951], [6.416, 7.979, 11.111], [7.083, 10.42, 10.847], [3.679, 10.112, 8.19], [10.27, 10.38, 7.207], [7.497, 0.197, 9.3], [9.988, 9.17, 8.22], [6.169, 7.696, 6.807], [6.127, 0.39, 8.372], [6.894, 7.125, 9.808], [2.636, 5.172, 12.837], [9.416, 6.224, 5.449], [9.2, 7.764, 5.944], [9.726, 3.553, 10.145], [2.55, 5.121, 11.238], [5.872, 7.253, 16.176], [0.491, 7.548, 10.89], [1.685, 8.271, 10.065], [8.571, 9.499, 8.898], [10.389, 3.931, 8.746], [8.505, 6.884, 9.981], [8.251, 1.631, 9.391], [7.906, 2.736, 11.971], [2.634, 7.091, 9.49], [6.845, 5.209, 13.316], [9.216, 4.729, 6.103], [3.746, 9.859, 6.57], [6.428, 7.874, 8.43], [5.076, 3.48, 5.941], [2.205, 9.547, 6.029], [0.645, 10.102, 5.873], [0.906, 2.618, 6.204], [0.977, 9.071, 8.841], [0.717, 1.18, 5.401], [3.872, 4.822, 8.967], [3.995, 2.358, 6.47], [5.842, 6.102, 6.508], [2.51, 2.918, 6.078], [4.596, 0.791, 8.853], [5.472, 3.387, 10.595], [0.59, 2.769, 7.824], [10.373, 3.712, 5.527], [4.192, 0.784, 10.432], [10.183, 8.895, 5.178], [9.856, 1.277, 11.562], [6.464, 5.687, 18.221], [2.38, 6.684, 13.368], [9.766, 4.559, 22.0], [6.325, 1.546, 14.246], [9.82, 1.873, 19.626], [1.136, 3.072, 19.664], [1.017, 0.424, 22.293], [6.266, 8.333, 23.389], [2.762, 3.086, 23.392], [6.266, 9.807, 22.0], [4.572, 1.959, 16.427], [1.178, 9.76, 18.38], [6.265, 1.834, 21.807], [1.156, 0.563, 20.105], [4.528, 0.75, 20.189], [4.514, 1.79, 23.765], [1.016, 1.795, 23.765], [6.766, 0.316, 18.149], [8.138, 4.361, 18.355], [9.766, 3.088, 23.392], [2.767, 9.809, 22.006], [9.645, 7.081, 19.661], [6.263, 3.085, 23.391], [6.718, 2.871, 17.631], [1.016, 7.043, 23.765], [9.769, 8.337, 23.394], [4.688, 8.632, 16.973], [2.766, 1.837, 21.806], [7.563, 5.101, 16.116], [4.516, 0.423, 22.291], [4.513, 5.671, 22.285], [6.296, 1.797, 19.594], [6.269, 7.083, 21.803], [4.866, 4.775, 16.391], [8.012, 1.79, 23.763], [9.172, 9.024, 16.029], [3.308, 7.704, 15.779], [2.853, 1.91, 19.589], [8.017, 7.04, 23.758], [1.015, 5.676, 22.289], [6.344, 7.055, 19.747], [1.012, 4.237, 23.818], [8.906, 7.514, 14.792], [8.323, 0.315, 15.733], [1.786, 2.232, 14.943], [4.514, 4.231, 23.813], [0.986, 4.457, 18.098], [4.476, 6.262, 20.173], [9.772, 1.839, 21.808], [2.766, 8.335, 23.392], [2.53, 0.684, 17.883], [7.986, 3.054, 19.88], [7.032, 9.551, 13.324], [9.721, 3.094, 17.998], [8.014, 4.232, 23.814], [8.026, 8.365, 20.062], [9.768, 9.809, 22.005], [9.755, 0.158, 18.407], [0.921, 5.828, 20.174], [6.265, 4.556, 22.0], [2.619, 6.99, 19.58], [8.047, 0.586, 20.22], [4.517, 7.038, 23.758], [2.764, 7.086, 21.805], [9.776, 7.089, 21.806], [9.745, 5.696, 18.16], [8.014, 5.671, 22.287], [0.782, 8.274, 19.604], [2.763, 4.559, 22.003], [8.015, 0.421, 22.292], [4.518, 9.48, 23.817], [8.014, 9.481, 23.817], [1.018, 9.485, 23.822], [6.548, 1.272, 16.348], [8.688, 5.548, 14.247], [5.647, 8.476, 18.66], [0.274, 0.204, 13.978], [0.674, 4.465, 16.005], [2.619, 3.118, 17.463], [2.386, 1.006, 12.496], [9.816, 2.933, 14.282], [2.463, 5.765, 18.098], [5.444, 10.031, 15.714], [2.981, 8.585, 18.318], [4.434, 3.479, 17.43], [1.906, 8.287, 14.625], [5.647, 10.391, 13.964], [8.654, 8.413, 17.754], [5.81, 3.532, 12.674], [8.124, 9.785, 18.926], [2.854, 1.598, 16.402], [4.595, 3.043, 19.16], [0.65, 9.008, 16.435], [8.928, 1.22, 13.458], [1.404, 4.274, 13.42], [8.051, 5.751, 20.138]]}, "structure_after_r2SCAN": {"cell_angstrom": [10.5, 10.5, 29.0], "elements": "Si Si Si O O Si O Si O O O O O Si O Si O Si O O O Si O O Si O O O O O Si Si Si O Si Si O Si O O O O Si O Si O O O O O Si Si O O O Si Si O O O Si O O Si O O O O O O O O O O Hf O Hf Hf Hf O O Hf O O O O O O Hf Hf O Hf Hf O O Hf Hf O O Hf Hf Hf O O O Hf O Hf O Hf Hf O O O O O Hf O O Hf O O O O O O O O O O Hf O O O O O Hf O O Hf O O O Hf Po O O O O O O O O O Al Po Al O Po Al Al O O Po O O", "tags": "0111111110000101010111011111001000110011111001111100000000010000100101112111222211211221122121221212212121112212111211221111212112112221212222211111111111111111111111", "positions_angstrom": [[6.223, 4.49, 6.547], [5.394, 4.387, 9.331], [8.95, 2.259, 10.712], [4.001, 4.21, 13.177], [8.932, 8.544, 11.705], [2.549, 5.406, 9.623], [1.137, 4.938, 9.023], [9.476, 7.117, 11.115], [9.447, 5.885, 12.117], [4.187, 0.811, 5.896], [7.568, 8.087, 5.998], [6.368, 3.982, 8.075], [7.666, 4.291, 5.799], [6.185, 5.215, 16.411], [9.73, 7.758, 7.479], [0.779, 3.237, 14.649], [4.166, 2.169, 8.09], [1.693, 0.558, 13.857], [9.373, 4.705, 7.733], [2.648, -0.272, 14.899], [4.467, 9.853, 12.664], [3.427, -0.13, 11.569], [4.89, 8.663, 6.351], [2.565, 9.142, 10.971], [7.379, 9.007, 11.742], [6.041, 5.718, 9.941], [6.439, 7.902, 11.068], [7.128, 10.364, 10.861], [3.679, 10.112, 8.19], [10.27, 10.38, 7.207], [7.498, 0.191, 9.3], [9.988, 9.17, 8.22], [6.169, 7.696, 6.807], [6.127, 0.39, 8.372], [6.877, 7.052, 9.759], [2.575, 4.859, 12.776], [9.416, 6.224, 5.449], [9.2, 7.764, 5.944], [9.745, 3.534, 10.143], [2.556, 4.996, 11.178], [5.846, 6.746, 16.094], [0.521, 7.421, 10.777], [1.704, 8.185, 9.987], [8.571, 9.499, 8.898], [10.389, 3.931, 8.746], [8.486, 6.796, 9.848], [8.236, 1.627, 9.388], [7.95, 2.672, 11.957], [2.673, 7.022, 9.42], [6.816, 5.159, 13.027], [9.216, 4.729, 6.103], [3.746, 9.859, 6.57], [6.428, 7.874, 8.43], [5.076, 3.48, 5.941], [2.205, 9.547, 6.029], [0.645, 10.102, 5.873], [0.906, 2.618, 6.204], [0.977, 9.071, 8.841], [0.717, 1.18, 5.401], [3.858, 4.745, 8.911], [3.995, 2.358, 6.47], [5.842, 6.102, 6.508], [2.51, 2.918, 6.078], [4.596, 0.791, 8.853], [5.469, 3.316, 10.553], [0.59, 2.769, 7.824], [10.373, 3.712, 5.527], [4.191, 0.751, 10.425], [10.183, 8.895, 5.178], [9.906, 1.2, 11.488], [6.709, 5.137, 17.981], [2.269, 6.297, 13.435], [9.896, 3.759, 21.814], [6.372, 1.267, 14.111], [9.908, 1.112, 19.435], [1.197, 2.306, 19.549], [1.146, -0.376, 22.107], [6.395, 7.532, 23.204], [2.891, 2.286, 23.206], [6.395, 9.006, 21.814], [4.595, 1.542, 16.27], [1.319, 9.049, 18.199], [6.395, 1.034, 21.621], [1.263, -0.221, 19.898], [4.63, 0.05, 19.997], [4.643, 0.989, 23.579], [1.145, 0.994, 23.579], [6.699, -0.187, 17.948], [8.241, 3.673, 18.298], [9.895, 2.288, 23.206], [2.896, 9.009, 21.82], [9.838, 6.292, 19.576], [6.392, 2.284, 23.206], [6.806, 2.384, 17.536], [1.145, 6.242, 23.58], [9.898, 7.536, 23.208], [4.889, 8.22, 16.925], [2.896, 1.036, 21.621], [7.521, 4.625, 15.68], [4.645, -0.378, 22.106], [4.643, 4.87, 22.099], [6.34, 1.155, 19.466], [6.398, 6.282, 21.617], [4.915, 4.262, 16.311], [8.141, 0.989, 23.577], [9.182, 8.79, 15.682], [3.455, 7.555, 15.596], [2.937, 1.187, 19.434], [8.146, 6.239, 23.573], [1.144, 4.875, 22.103], [6.477, 6.385, 19.556], [1.141, 3.436, 23.632], [8.914, 7.23, 14.481], [8.415, 0.158, 15.508], [1.75, 1.888, 14.856], [4.644, 3.43, 23.627], [1.065, 3.809, 18.034], [4.642, 5.522, 19.956], [9.901, 1.038, 21.622], [2.896, 7.534, 23.206], [2.665, -0.002, 17.667], [8.123, 2.313, 19.768], [7.119, 9.32, 13.283], [9.822, 2.42, 17.864], [8.143, 3.432, 23.628], [8.296, 7.601, 19.539], [9.898, 9.009, 21.819], [9.845, -0.585, 18.15], [1.091, 5.038, 19.968], [6.394, 3.756, 21.814], [2.806, 6.272, 19.388], [8.108, -0.188, 19.991], [4.646, 6.237, 23.573], [2.894, 6.286, 21.619], [9.906, 6.288, 21.62], [9.816, 5.045, 18.01], [8.144, 4.871, 22.102], [0.914, 7.499, 19.334], [2.892, 3.758, 21.817], [8.145, -0.38, 22.106], [4.647, 8.679, 23.631], [8.144, 8.681, 23.632], [1.147, 8.684, 23.636], [6.575, 0.899, 16.197], [8.68, 5.313, 13.971], [5.756, 7.924, 18.671], [0.221, -0.115, 13.87], [0.752, 4.112, 15.944], [2.597, 2.469, 17.362], [2.361, 0.81, 12.415], [9.783, 2.652, 14.26], [2.674, 5.004, 17.96], [5.51, 9.651, 15.564], [3.136, 7.913, 18.185], [4.351, 3.008, 17.336], [1.974, 8.006, 14.517], [5.678, 10.115, 13.857], [8.078, 8.218, 17.047], [5.826, 3.41, 12.591], [8.08, 9.144, 18.59], [2.904, 1.05, 16.246], [4.625, 2.399, 19.015], [0.659, 8.401, 16.24], [8.897, 1.036, 13.353], [1.352, 3.903, 13.294], [8.159, 5.006, 20.003]]}, "run_times": ["melt and quench of 2 cells with the learned potential PET-MAD, 64 runs (166 atoms): 2,505 to 5,119 s each on 4 vCPUs (AMD EPYC, Intel Xeon).", "r²SCAN relaxation, 127 runs (166 atoms): 404 to 3,787 s each on 16 vCPUs (AMD EPYC, Intel Xeon).", "HSE06 single point, 4 runs (166 atoms): 652 to 1,815 s each on 16 vCPUs (AMD EPYC, Intel Xeon)."]}